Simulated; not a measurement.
{"formula": "CrSb2", "space_group": "C2/c", "property": "magnetic moments under pressure", "method": {"name": "r²SCAN, from cells of slightly less and more volume with the shape and atoms relaxed, at 0 K", "program": "dft", "known_error": "In our tests of r²SCAN on three strongly magnetic metals, the net moment's fall with pressure was within 12% of the measured one in two of them, but three times too small in YFe₂, and in 29 crystals whose d ln m/d ln V was 1 or more, another meta-GGA found no magnetic order in half, and typically differed by a factor of two in the rest."}, "notes": ["r²SCAN can give V, Cr or Mn moments that are too large, or that the real metal lacks, and may then make it far too soft. In one test, on ten metals in which a third or more of the atoms were of those elements and had at least 1 μB, three bulk moduli were 24 to 43% below the measured ones, and the rest within 18%.", "The values leave out spin–orbit coupling.", "The remaining notes are on the crystal's structure and ground state.", "r²SCAN puts the magnetic metals Cr, Fe and Co too low in energy beside many of their compounds, so one that has been made can seem unstable, most of all where that element is among its competing phases.", "r²SCAN can give a metal moments that are too large, or that the real one lacks, and can choose the wrong order.", "r²SCAN's large moments on Cr made several metals' volumes over 5% too large in our tests."], "caution": "The crystal's structure or ground state is in some doubt; see the notes after the results.", "values": {"log_moment_slope_with_log_volume": 0.46, "hydrostatic_bulk_modulus_GPa": 42.3}, "measured": ["Measured on CrSb2 (I4/mcm): bulk modulus 77 GPa (synchrotron powder XRD in a diamond anvil cell)."], "structure": {"cell": {"a": 7.74, "b": 6.069, "c": 7.302, "beta": 116.92}, "sites": [["Cr", "4e", 0, 0.0362, 0.25], ["Sb", "8f", 0.1218, 0.3144, 0.5983]], "relaxed_in": "r²SCAN", "starting_structure": "a calculated one from the Materials Project"}, "ground_state": {"method": "r²SCAN", "program": "dft", "energy_above_hull_meV_per_atom": 163, "magnetic_order": "ferromagnetic", "kind_of_order_is_decided_in_this_method": false}, "notes_on_the_results": {"notes": ["With 2% less and more volume (steps of 0.02 in ln V), and the shape and atoms relaxed, in the same magnetic order, the pressure changes by +0.89 and −0.81 GPa, which is a bulk modulus of 42.3 GPa. Each 1% of volume changes a by 0.05%, b by 0.12% and c by 0.71%, and the angles too.", "The integral of the spin density's size, which is 1.41 μB per atom, changes by −0.94% when squeezed and by +0.91% when stretched, so d ln m/d ln V is 0.46. The net moment changes by −0.039 and +0.041 μB per formula unit.", "The remaining notes are on the crystal's structure and ground state.", "The crystal's relaxation began in space group I4/mcm with 6 atoms in the primitive cell, and didn't keep that symmetry.", "Another structure of this formula, a measured one (COD 9012573) in space group Pnnm, lies 147 meV per atom below the crystal."]}, "run_times": {"this_property": ["r²SCAN relaxation in a fixed cell, 9 runs (12 atoms, 288 k-points, spin-polarised): from 81 s (3 steps) to 2.3 min (4 steps) on 16 vCPUs (AMD EPYC), summing to 15 min."]}}